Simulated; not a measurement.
{"formula": "Mg5TiIn2", "space_group": "Amm2", "property": "electric field gradients and quadrupole couplings", "method": {"name": "r²SCAN", "program": "dft", "known_error": "In our tests on 74 crystals, none a known magnet or with a U, 83 quadrupole couplings lay typically 10% from the measured ones, but small ones can be far off, and in four salts with nearly degenerate d orbitals Fe's Mössbauer splittings were mostly 1.6 to 3 times too large."}, "notes": ["The gradients are for atoms at rest. Vzz is the tensor's principal value of largest size. A coupling is the size of eQVzz/h, for the isotope's tabulated quadrupole moment Q (Stone, IAEA, INDC(NDS)-0833, 2021). A site's number counts its element's sites in the structure's order.", "Spin–orbit coupling is left out, which can move the gradients at and beside In. In our tests it moved some heavy elements' by next to nothing, and Bi's in Bi₂Se₃ by over half.", "The gradients are those of the magnetic state, whose order, uneven filling of the orbitals or slight distortion can give a site a gradient or an asymmetry that the structure's symmetry forbids. Where it makes a site's atoms differ, the largest is given. An NQR line leaves out the hyperfine field of that order, which would split it.", "The remaining notes are on the crystal's structure and ground state.", "r²SCAN can give a metal moments that are too large, or that the real one lacks, and can choose the wrong order."], "caution": "Some of these results are doubtful; see the notes after them.", "values": {"sites": {"Mg1": {"Vzz_1e21_V_per_m2": -0.15, "asymmetry": 0.75, "isotope": "25Mg", "quadrupole_coupling_size_MHz": 0.707, "highest_NQR_line_MHz": 0.195}, "Mg2": {"Vzz_1e21_V_per_m2": -0.52, "asymmetry": 0.69, "isotope": "25Mg", "quadrupole_coupling_size_MHz": 2.51, "highest_NQR_line_MHz": 0.699}, "Mg3": {"Vzz_1e21_V_per_m2": -1.12, "asymmetry": 0.27, "isotope": "25Mg", "quadrupole_coupling_size_MHz": 5.39, "highest_NQR_line_MHz": 1.59}, "Ti": {"Vzz_1e21_V_per_m2": -1.01, "asymmetry": 0.18, "isotope": "49Ti", "quadrupole_coupling_size_MHz": 6.03, "highest_NQR_line_MHz": 1.29}, "In1": {"Vzz_1e21_V_per_m2": -6.43, "asymmetry": 0.88, "Vzz_axis": "along a", "isotope": "115In", "quadrupole_coupling_size_MHz": 120, "highest_NQR_line_MHz": 18.7}, "In2": {"Vzz_1e21_V_per_m2": -8.23, "asymmetry": 0.41, "Vzz_axis": "along b (towards a neighbouring Ti)", "isotope": "115In", "quadrupole_coupling_size_MHz": 154, "highest_NQR_line_MHz": 25.3}}}, "structure": {"cell": {"a": 4.945, "b": 6.212, "c": 11.045}, "sites": [["Mg", "2a", 0, 0, 0], ["Mg", "4d", 0, 0.2451, 0.2525], ["Mg", "4e", 0.5, 0.2481, 0.0903], ["Ti", "2b", 0.5, 0, 0.3416], ["In", "2a", 0, 0, 0.4992], ["In", "2b", 0.5, 0, 0.8374]], "relaxed_in": "r²SCAN", "starting_structure": "a calculated one from the Open Quantum Materials Database"}, "ground_state": {"method": "r²SCAN", "program": "dft", "energy_above_hull_meV_per_atom": 38, "magnetic_order": "antiferromagnetic"}, "notes_on_the_results": {"notes": ["By Löwdin's projections, In1's p orbital along the axis of Vzz holds 1.21 electrons, and the two across it 1.16 each on average; In2's p orbital along the axis of Vzz holds 1.20 electrons, and the two across it 1.20 each on average. These counts move charge from anions to cations, so they compare only between sites with like neighbours, and to about 0.03 electron. In our tests an imbalance of under 0.2 electron followed the gradient poorly.", "At Mg1, Mg2, Mg3 and Ti, a coarser mesh of k-points may change the gradient by up to a quarter, or by 0.04 × 10²¹ V/m² where it is small.", "Where the asymmetry is near 1, Vzz's sign and axis say little.", "The remaining notes are on the crystal's structure and ground state.", "In its magnetic order, a distortion strains the crystal by up to 0.8% and shifts atoms by up to 0.03 Å, which is averaged out in the structure that is given."]}, "run_times": {"this_property": ["r²SCAN single point with electric field gradients, 2 runs (16 atoms, spin-polarised): 92 s (288 k-points) and 2.8 min (600 k-points) on 16 vCPUs (Intel Xeon).", "r²SCAN single point (16 atoms, 288 k-points, spin-polarised): 93 s on 16 vCPUs (Intel Xeon).", "Together these used 93 vCPU-minutes."]}}